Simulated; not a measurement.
{"formula": "C19H15ClN2O", "space_group": "P-1", "property": "relaxed structure and formation energy", "method": {"name": "r²SCAN+rVV10", "program": "dft", "known_error": "On molecular and organic crystals with hydrogen in our tests, none with a Hubbard U, it put 14 formation energies 0.1 eV per atom below their measured enthalpies, and made volumes 5% too small, on average. Its competing phases and elements may have used any of our builds. Put on one zero, their energies agreed within 0.13 meV per atom in nine of ten, but about one magnetic run in fifty ended in another state."}, "notes": ["The hull is built from a list of measured and predicted phases of these elements, in the same method. Most of those were relaxed by a learned potential and then loosely by DFT, which in a few left the potential's cell as it was.", "The formation energy leaves out zero-point energy, which matters with so much hydrogen.", "The cohesive energy is relative to free atoms, and not to free molecules.", "An organic compound can lie far above the hull and still keep, since its bonds change only over high barriers.", "The groups are judged by their atoms' distances, and leave out bonds to metals.", "A label such as C1 counts that element's sites, in the structure's order.", "The formation energy is relative to graphite, H₂ molecules, O₂ molecules, N₂ molecules and Cl₂ molecules.", "Our list of phases has no other structure of this formula, so none was compared.", "In a crystal of molecules, the gap in r²SCAN+rVV10 was typically 35 to 45% narrower than by G₀W₀ in our tests."], "values": {"formation_energy_eV_per_atom": -0.013, "energy_above_hull_meV_per_atom": 274, "cohesive_energy_eV_per_atom": 5.15, "band_gap_eV": 2.33, "gap_is_direct": true, "least_direct_gap_eV": 2.33, "density_g_per_cm3": 1.47, "volume_Å3_per_atom": 9.61, "magnetic_order": "none", "covalent_groups_of_non_metals_per_formula_unit": {"C19H15ClN2O": 1}, "dimensions_of_bonding": 0, "is_polar": false, "nearest_neighbours_Å": {"C–H": 1.08, "C–N": 1.29, "C–C": 1.36, "C–O": 1.36, "N–N": 1.36, "C–Cl": 1.74}, "neighbours": {"C1": "2 C at 1.36 and 1.48 Å and 1 O at 1.37 Å", "C2, C4, C8, C9, C11, C13, C14, C15, C16, C18 and C19": "1 H at 1.08 to 1.09 Å and 2 C at 1.36 to 1.43 Å (C–C–C 106 to 121°)", "C3": "1 H at 1.09 Å, 2 C at 1.48 and 1.54 Å and 1 N at 1.49 Å", "C5": "1 H at 1.08 Å, 1 C at 1.36 Å and 1 O at 1.36 Å (C–C–O 110°)", "C6 and C7": "1 N at 1.29 to 1.38 Å and 2 C at 1.40 to 1.51 Å", "C10": "2 H at 1.09 Å (108° apart) and 2 C at 1.51 and 1.54 Å (C–C–C 102°)", "C12": "3 C (2 at 1.40 and 1 at 1.45 Å)", "C17": "2 C at 1.39 Å (121° apart) and 1 Cl at 1.74 Å", "H1, H2, H3, H4, H5, H6, H7, H8, H9, H10, H11, H12, H13, H14 and H15": "1 C at 1.08 to 1.09 Å", "O": "2 C at 1.36 and 1.37 Å (107° apart)", "N1": "1 C at 1.29 Å and 1 N at 1.36 Å (C–N–N 109°)", "N2": "1 N at 1.36 Å and 2 C at 1.38 and 1.49 Å", "Cl": "1 C at 1.74 Å"}, "lowest_mixture_of_other_formulas": [{"formula": "C", "share_of_atoms": 0.461}, {"formula": "CH4", "space_group": "I-43m", "share_of_atoms": 0.197, "formation_energy_eV_per_atom": -0.258, "structure_is_from": "the Materials Project"}, {"formula": "NH3·H2O", "space_group": "Pbca", "share_of_atoms": 0.184, "formation_energy_eV_per_atom": -0.675}, {"formula": "NH4Cl", "space_group": "P-43m", "share_of_atoms": 0.158, "formation_energy_eV_per_atom": -0.706, "structure_is_from": "the Materials Project"}], "energy_above_that_mixture_meV_per_atom": 274}, "structure": {"cell": {"a": 5.839, "b": 8.156, "c": 15.855, "alpha": 99.93, "beta": 92.48, "gamma": 99.91}, "sites": [["C", "2i", 0.007, 0.159, 0.3418], ["C", "2i", 0.0597, 0.7363, 0.591], ["C", "2i", 0.1256, 0.0105, 0.3338], ["C", "2i", 0.1828, 0.6245, 0.6268], ["C", "2i", 0.1811, 0.6686, 0.7133], ["C", "2i", 0.2154, 0.8759, 0.1975], ["C", "2i", 0.2388, 0.2131, 0.6741], ["C", "2i", 0.226, 0.7097, 0.0501], ["C", "2i", 0.2756, 0.1569, 0.5877], ["C", "2i", 0.3197, 0.0148, 0.2714], ["C", "2i", 0.3171, 0.1244, 0.9561], ["C", "2i", 0.3312, 0.8346, 0.1198], ["C", "2i", 0.3468, 0.6675, 0.9787], ["C", "2i", 0.3529, 0.6534, 0.3966], ["C", "2i", 0.4115, 0.336, 0.7249], ["C", "2i", 0.3882, 0.5991, 0.3108], ["C", "2i", 0.4248, 0.2493, 0.0235], ["C", "2i", 0.44, 0.0827, 0.8852], ["C", "2i", 0.4776, 0.2239, 0.5531], ["H", "2i", 0.0233, 0.7389, 0.5241], ["H", "2i", 0.0484, 0.6458, 0.0527], ["H", "2i", 0.1474, 0.0597, 0.5479], ["H", "2i", 0.1395, 0.0607, 0.9586], ["H", "2i", 0.1894, -0.0028, 0.3976], ["H", "2i", 0.2628, 0.525, 0.593], ["H", "2i", 0.2501, 0.6225, 0.7669], ["H", "2i", 0.1956, 0.5996, 0.423], ["H", "2i", 0.2656, 0.5705, 0.9252], ["H", "2i", 0.2548, 0.506, 0.2707], ["H", "2i", 0.3623, 0.1375, 0.2519], ["H", "2i", 0.3876, 0.3761, 0.7921], ["H", "2i", 0.3538, -0.0137, 0.8325], ["H", "2i", 0.4794, 0.9875, 0.3001], ["H", "2i", 0.5025, 0.1798, 0.486], ["O", "2i", 0.0664, 0.8006, 0.7336], ["N", "2i", 0.0181, 0.7903, 0.2125], ["N", "2i", 0.037, 0.1466, 0.7075], ["Cl", "2i", 0.2713, 0.3006, 0.1129]], "relaxed_in": "r²SCAN+rVV10", "before_relaxation": {"source": "a measured one from the Crystallography Open Database", "space_group": "P-1", "cell": {"a": 5.925, "b": 8.482, "c": 16.284, "alpha": 101.42, "beta": 90.91, "gamma": 99.47}, "sites": [["C", "2i", 0.0065, 0.1574, 0.3408], ["C", "2i", 0.0505, 0.7356, 0.5943], ["C", "2i", 0.1222, 0.0127, 0.3314], ["C", "2i", 0.1657, 0.6269, 0.6273], ["C", "2i", 0.1709, 0.6735, 0.7097], ["C", "2i", 0.2202, 0.877, 0.1986], ["C", "2i", 0.2308, 0.2055, 0.6748], ["C", "2i", 0.2365, 0.7127, 0.0544], ["C", "2i", 0.2737, 0.1518, 0.591], ["C", "2i", 0.3169, 0.014, 0.2705], ["C", "2i", 0.3239, 0.128, 0.958], ["C", "2i", 0.3373, 0.8343, 0.1212], ["C", "2i", 0.3527, 0.6711, 0.9832], ["C", "2i", 0.3713, 0.6619, 0.3939], ["C", "2i", 0.3924, 0.3278, 0.7241], ["C", "2i", 0.4119, 0.6084, 0.3106], ["C", "2i", 0.428, 0.2487, 0.0222], ["C", "2i", 0.4418, 0.0866, 0.8867], ["C", "2i", 0.471, 0.218, 0.5574], ["H", "2i", 0.0201, 0.7332, 0.5378], ["H", "2i", 0.0882, 0.6587, 0.058], ["H", "2i", 0.1684, 0.0703, 0.5573], ["H", "2i", 0.1758, 0.0744, 0.9623], ["H", "2i", 0.1803, 0.0025, 0.3864], ["H", "2i", 0.2258, 0.5398, 0.5969], ["H", "2i", 0.2367, 0.6227, 0.7473], ["H", "2i", 0.2388, 0.6172, 0.4167], ["H", "2i", 0.2838, 0.5894, 0.939], ["H", "2i", 0.3049, 0.5276, 0.2773], ["H", "2i", 0.3497, 0.1174, 0.2524], ["H", "2i", 0.3675, 0.3659, 0.7803], ["H", "2i", 0.3719, 0.0042, 0.843], ["H", "2i", 0.4555, 0.993, 0.2957], ["H", "2i", 0.4971, 0.181, 0.5012], ["O", "2i", 0.0666, 0.8064, 0.7321], ["N", "2i", 0.0275, 0.7955, 0.2131], ["N", "2i", 0.0335, 0.1387, 0.708], ["Cl", "2i", 0.2804, 0.2998, 0.1124]]}}, "measured": ["Measured at 298 K: a = 5.925 Å, b = 8.482 Å, c = 16.284 Å, α = 101.42°, β = 90.91° and γ = 99.47° (Acta Crystallographica E, 2007; COD 2214029). The relaxed volume is 7.5% smaller. In the measured cell, the relaxed fractional coordinates put every atom but H within 0.15 Å of its measured place, and every H within 0.33 Å. A measured place of H is often rough, above all where it was found with X-rays, which hardly see H and put it too near the atom that it is bonded to."], "notes_on_the_results": {"notes": ["DFT reaches this structure both by itself and after a learned potential has taken the relaxation's first steps. No distortion of lower symmetry was looked for, except any that an order of spins or orbitals brings, so the crystal may be unstable against one.", "Its volume ends 8% smaller than in the measured structure from which it began. The calculation leaves out thermal and zero-point expansion.", "The strongest bonds, judged by their lengths, form separate C₁₉H₁₅ON₂Cl groups, and the shortest contact between those is H–H at 2.19 Å. Between atoms other than H it is C–C at 3.26 Å.", "No moments survive from a start with parallel spins.", "The band gap is direct, at the zone-boundary point k = (0.5, −0.5, 0). The conduction bands are as low at the zone-boundary point k = (0.5, −0.5, 0.5), to within 0.01 eV. Here k is in the reciprocal axes of the conventional cell."]}, "run_times": {"relaxation_and_ground_state": ["The learned potential PET-MAD, first guess at the structure, which DFT may not use (76 atoms): 40 s on 4 vCPUs (AMD EPYC).", "r²SCAN+rVV10 single point, 2 runs (76 atoms, 18 k-points, spin-polarised): 19 to 22 s each on 16 vCPUs (Intel Xeon).", "r²SCAN+rVV10 relaxation, 5 runs (76 atoms): from 17 s (18 k-points, 2 steps) to 53 s (12 k-points, 9 steps) on 16 vCPUs (Intel Xeon), summing to 3.1 min.", "r²SCAN+rVV10 single point with band energies, 3 runs (76 atoms, 18 k-points): from 18 s (bands at 15 k-points) to 43 s (bands at 52 k-points) on 16 vCPUs, summing to 89 s.", "Together these used 86 vCPU-minutes."]}}